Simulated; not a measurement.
{"formula": "Cs2Y2NpS6", "space_group": "C2/m", "property": "relaxed structure and formation energy", "method": {"name": "r²SCAN+rVV10", "program": "dft", "known_error": "On compounds of Pa to Cm in our tests, with or without rVV10, it missed over 50 measured formation enthalpies by 0.07 to 0.08 eV per atom and 147 volumes by 2.2% on average."}, "notes": ["A learned potential took the relaxation's first steps, and DFT finished it. No distortion of lower symmetry was looked for, except any that an order of spins or orbitals brings, so the crystal may be unstable against one.", "The values with spin–orbit coupling rest on a further run, with no atom moved and the spins started along c. All the others leave it out. With Pa to Cm we haven't tested the coupling's effect on the formation energy against measurement, and it can differ much between functionals and between programs.", "The hull is built from a list of measured and predicted phases of these elements, in the same method. Most of those were relaxed by a learned potential and then loosely by DFT, which in a few left the potential's cell as it was.", "In our tests the cohesive energies of 22 transition metals missed by 0.4 eV per atom on average, and a compound carries its elements' errors in proportion.", "In our tests the cohesive energies of Th to Cm missed by up to 1 eV per atom.", "A label such as S1 counts that element's sites, in the structure's order.", "The formation energy is relative to bcc Cs, hcp Y (ferromagnetic in r²SCAN+rVV10, unlike the real metal; the moments lower that metal by about 40 meV per Y atom), α-Np and orthorhombic S₈.", "Our list of phases has no other structure of this formula, so none was compared.", "A partly filled 5f shell has several states in r²SCAN, and a calculation can end in one that is up to 0.1 eV per atom above the lowest, with another gap and another ranking of the magnetic orders.", "The moments on neptunium are the spins alone, without the orbital moment, which opposes the spin and is usually as large or larger. The real moments on neptunium, and their order, may be quite different, or they may vanish.", "Neptunium has no stable isotope, so this crystal is radioactive.", "With spin–orbit coupling a gap in r²SCAN+rVV10 is usually too narrow, so it needn't be nearer the real one than the gap without.", "r²SCAN+rVV10 can choose the wrong magnetic order, or give one to a crystal that really has none."], "caution": "Some of these results are doubtful; see the notes after them.", "structure": {"cell": {"a": 6.95, "b": 12.032, "c": 8.5, "beta": 106.15}, "sites": [["Cs", "4g", 0, 0.1685, 0], ["Y", "4h", 0, 0.3336, 0.5], ["Np", "2c", 0, 0, 0.5], ["S", "4i", 0.2671, 0, 0.3215], ["S", "8j", 0.2246, 0.1645, 0.6787]], "relaxed_in": "r²SCAN+rVV10", "before_relaxation": {"source": "a calculated one from the Alexandria database", "space_group": "C2/m", "cell": {"a": 7.009, "b": 12.122, "c": 8.593, "beta": 106.23}, "sites": [["Cs", "4g", 0, 0.169, 0], ["Y", "4h", 0, 0.3335, 0.5], ["Np", "2c", 0, 0, 0.5], ["S", "4i", 0.2656, 0, 0.3237], ["S", "8j", 0.2235, 0.1641, 0.6766]]}}, "values": {"formation_energy_eV_per_atom": -2.102, "energy_above_hull_meV_per_atom": 0, "cohesive_energy_eV_per_atom": 5.16, "band_gap_eV": 1.52, "gap_is_direct": true, "least_direct_gap_eV": 1.52, "density_g_per_cm3": 4.25, "volume_Å3_per_atom": 31.03, "magnetic_order": "antiferromagnetic", "kind_of_order_is_decided_in_this_method": false, "net_moment_μB_per_formula_unit": 0.0, "formation_energy_with_spin_orbit_eV_per_atom": -2.1, "band_gap_with_spin_orbit_eV": 1.35, "dimensions_of_bonding": 3, "is_polar": false, "nearest_neighbours_Å": {"Np–S": 2.71, "Y–S": 2.75, "Cs–S": 3.49}, "neighbours": {"Cs": "6 S (2 at 3.49 and 4 at 3.50 Å)", "Y": "6 S at 2.75 Å [YS₆ octahedron, angles 85 to 95°]", "Np": "6 S at 2.71 Å [NpS₆ octahedron, angles 86 to 94°]", "S1": "1 Np at 2.71 Å, 2 Y at 2.75 Å and 2 Cs at 3.49 Å", "S2": "1 Np at 2.71 Å, 2 Y at 2.75 Å and 2 Cs at 3.50 Å"}, "shortest_distances_of_other_pairs_Å": {"Cs–Cs": 3.99}, "lowest_mixture_of_other_formulas": [{"formula": "CsYS2", "space_group": "P6_3/mmc", "share_of_atoms": 0.727, "formation_energy_eV_per_atom": -2.181, "structure_is_by_analogy": true}, {"formula": "Np3S5", "space_group": "Pnma", "share_of_atoms": 0.182, "formation_energy_eV_per_atom": -2.07, "structure_is_from": "the Materials Project"}, {"formula": "NpS3", "space_group": "P2_1/m", "share_of_atoms": 0.091, "formation_energy_eV_per_atom": -1.421, "structure_is_by_analogy": true}], "energy_above_that_mixture_meV_per_atom": -10}, "notes_on_the_results": {"notes": ["Through its 6 S, Y shares edges with 3 Y and 3 Np. Through its 6 S, Np shares edges with 6 Y. That count leaves out Cs.", "The relaxed crystal is itself among the listed phases, one from Alexandria.", "The magnetic order is undecided, since the orders that were compared may have ended in different structures or states.", "Its gap is called direct or indirect in the zone of the magnetic cell, which is twice as large as the crystal's primitive cell and folds its bands. r²SCAN puts the filled 5f levels of neptunium too high and the empty ones too low, so the real gap may be much wider than r²SCAN's."]}, "run_times": {"relaxation_and_ground_state": ["The learned potential PET-OMat, first guess at the structure, which DFT may not use (11 atoms): 19 s on 4 vCPUs (AMD EPYC).", "r²SCAN+rVV10 single point, 7 runs (11 atoms): from 24 s (30 k-points, light settings) to 90 s (30 k-points, spin-polarised) on 4 vCPUs (Intel Xeon), summing to 6.5 min.", "r²SCAN+rVV10 single point, 8 runs (spin-polarised): from 14 s (22 atoms, 15 k-points, light settings) to 7.9 min (22 atoms, 72 k-points) on 16 vCPUs, summing to 14 min.", "r²SCAN+rVV10 relaxation, 2 runs (spin-polarised): 54 s (11 atoms, 30 k-points, 5 steps) and 3.4 min (22 atoms, 72 k-points, 4 steps) on 16 vCPUs (AMD EPYC).", "r²SCAN+rVV10 single point with band energies, 3 runs (22 atoms, spin-polarised): from 1.8 min (72 k-points, bands at 51 k-points) to 2.1 min (72 k-points, bands at 101 k-points) on 16 vCPUs, summing to 5.7 min.", "r²SCAN+rVV10+SOC single point with band energies, 2 runs (22 atoms, 12 k-points): 3.6 min (bands at 13 k-points) and 59 min (with a search for the band edges over many further k-points) on 16 vCPUs.", "Together these used 23 vCPU-hours."]}}